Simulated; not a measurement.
{"formula": "Ca(OH)2", "space_group": "P-3m1", "property": "the elastic constants, and the bulk, shear and Young's moduli", "method": {"name": "small strains, starting from the crystal as relaxed in LDA", "program": "our DFT code", "run_in": "LDA", "as_run": ["Our DFT code strained the relaxed crystal, in LDA."], "by_quantity": ["bulk modulus: LDA, Hill's mean"], "in_general": "The cell is strained slightly along each independent direction, its atoms are relaxed, and the elastic constants are read from the stresses, in the ground state's own method and magnetic order. The moduli are Hill's means for a dense polycrystal at 0 K. They say how a perfect crystal gives at first, and nothing of when it yields or breaks. Our DFT code, VASP or ABINIT gives the forces and stresses, and our own scripts fit the constants to them. Outside our DFT code they also relax the atoms, and they correct VASP's stress for its cutoff."}, "notes": ["Our DFT code strained the relaxed crystal, in LDA."], "values": {"bulk_modulus_in_GPa": 52, "shear_modulus_in_GPa": 26, "Young's_modulus_in_GPa": 67}, "structure": {"cell": {"a": 3.498, "c": 4.617}, "sites": [["Ca", "1a", 0, 0, 0], ["O", "2d", "1/3", "2/3", 0.2461], ["H", "2d", "1/3", "2/3", 0.4579]], "relaxed_in": "LDA", "starting_structure": "a measured one from the Crystallography Open Database"}, "notes_on_the_results": {"notes": ["Elastic constants in GPa (atoms relaxed under strains of about 1%, x along a and y in the plane of a and b): C₁₁ = 121, C₁₂ = 42.9, C₁₃ = 22.2, C₃₃ = 72.8, C₄₄ = 14.7, C₁₄ = 1.2.", "A polycrystal, by Hill's mean: bulk modulus 52.0 GPa, shear modulus 26.0 GPa, Young's modulus 66.8 GPa, Poisson's ratio 0.29."]}, "run_times": {"this_calculation": ["Our DFT code, LDA relaxation in a fixed cell for the elastic constants, 5 runs (5 atoms, 525 k-points): from 1 s (1 step) to 9 s (6 steps) on 4 vCPUs (Intel Xeon), summing to 31 s."]}}